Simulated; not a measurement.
{"formula": "CaBi2O4", "space_group": "C2/m", "property": "refractive index and optical absorption", "method": {"name": "r²SCAN+rVV10 by independent particles, moved to HSE06's gap, without excitons, local fields, phonons or spin–orbit coupling", "program": "dft", "known_error": "In our tests on 54 crystals with direct gaps over 1.2 eV, it missed the refractive index measured below the gap by 3% on average, while Abbe numbers were about a quarter too high, and absorption near the edge was often only half the measured."}, "notes": ["If p, d or f levels of Bi form a band edge, spin–orbit coupling mixes them, which can brighten a weak or forbidden transition, though not one that parity forbids, and can shrink the spread between polarisations.", "The onsets share the error of HSE06's gap. In our tests on 150 semiconductors to which it gave 1 to 4 eV, HSE06 missed the measured gap by 0.3 eV on average, and was up to about 1 eV too narrow in ionic ones.", "Coordinates of k are in the reciprocal axes of the conventional cell.", "The remaining notes are on the crystal's structure and ground state.", "Without spin–orbit coupling, a wide gap in r²SCAN+rVV10 of an oxide of Bi is typically within about 10% of the measured edge of absorption."], "caution": "Some of these results are doubtful; see the notes after them.", "structure": {"cell": {"a": 11.121, "b": 3.51, "c": 6.598, "beta": 113.29}, "sites": [["Ca", "2a", 0, 0, 0], ["Bi", "4i", 0.2093, 0, 0.726], ["O", "4i", 0.1849, 0, 0.3251], ["O", "4i", 0.3677, 0, 0.0448]], "relaxed_in": "r²SCAN+rVV10", "starting_structure": "a calculated one from the Materials Project"}, "values": {"refractive_index_at_long_wavelengths": 2.17, "electronic_permittivity": 4.71, "refractive_index_at_589_nm": 2.25, "refractive_index_at_589_nm_by_polarisation": {"perpendicular to the bc plane": 2.16, "along c": 2.29, "along b": 2.3}, "birefringence_at_long_wavelengths": 0.134, "birefringence_at_589_nm": 0.143, "abbe_number": 19, "onset_of_direct_absorption_at_1_per_μm_eV": 3.56, "onset_above_band_gap_eV": 0.69, "onset_of_direct_absorption_at_10_per_μm_eV": 4.37, "direct_absorption_at_589_nm_per_μm": 0, "efficiency_of_an_ideal_solar_cell_0.5_μm_thick_by_direct_absorption_percent": 1.2}, "ground_state": {"method": "r²SCAN+rVV10", "program": "dft", "energy_above_hull_meV_per_atom": 24, "magnetic_order": "none"}, "notes_on_the_results": {"notes": ["Every transition is moved up by 0.75 eV, which makes the least direct gap 3.17 eV, as in HSE06. The band gap in HSE06 is 2.87 eV, and without phonons nothing is absorbed between the two.", "The transition across r²SCAN+rVV10's least direct gap, at the zone-boundary point k = (1, 0, 0), is forbidden or nearly so: its Kane energy 2|p|²/m is under 0.01 eV. No transition at that point up to 3.0 eV higher has a mean Kane energy of 1 eV.", "Direct absorption that is under 1 per μm, but can still matter in a thick piece, begins at the least direct gap of 3.17 eV.", "Some polarisation reaches 1 per μm at 3.37 eV, and at 4.13 eV all of them do, a spread of 0.76 eV. The first polarisation lies nearly perpendicular to the ab plane and the last along b, 90° apart.", "Up to 10 eV, the mean ε₂, smoothed, has peaks of 6.7 at 6.0 eV and 6.6 at 8.0 eV.", "Sunlight (AM1.5G) offers 2.6 mA/cm² above the band gap of 2.87 eV, of which a film 500 nm thick on a mirror, with no reflection at its front, absorbs 0.5 by direct transitions. With only the radiative loss of a perfect absorber with that gap, a film's efficiency would be 1.2%.", "Spin–orbit coupling, which is left out, narrows the least direct gap by 0.06 eV, and may move the onsets by as much.", "The remaining notes are on the crystal's structure and ground state.", "The crystal's relaxation began in space group C2/m with 14 atoms in the primitive cell, and ended within 0.03 Å of a smaller cell in that group.", "The crystal lies 24 meV per atom above another structure of this formula, one from the Materials Project in space group C2/c."]}, "run_times": {"this_property": ["HSE06 single point with band energies (7 atoms, 80 k-points, bands at 2 k-points): 14 s on 16 vCPUs (AMD EPYC).", "r²SCAN+rVV10 single point with independent-particle optics, 2 runs (7 atoms, 160 k-points): 12 s (1 k-point for the optics, 17 empty bands) and 96 s (30 empty bands) on 4 vCPUs (AMD EPYC).", "Together these used 11 vCPU-minutes."]}}